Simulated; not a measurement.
{"formula": "Mg3Ga12Sn", "space_group": "P4/mmm", "property": "relaxed structure and formation energy", "method": {"name": "r²SCAN", "program": "dft", "known_error": "On alloys and other crystals with few anions or none in our tests, it missed measured formation enthalpies by 0.05 eV per atom and volumes by 1.5% on average. Its competing phases and elements may have used any of our builds. Put on one zero, their energies agreed within 0.13 meV per atom in nine of ten, but about one magnetic run in fifty ended in another state."}, "notes": ["A learned potential took the relaxation's first steps, and DFT finished it. No distortion of lower symmetry was looked for, except any that an order of spins or orbitals brings, so the crystal may be unstable against one.", "The values with spin–orbit coupling rest on a further run, with no atom moved. All the others leave it out.", "The hull is built from a list of measured and predicted phases of these elements, in the same method. Most of those were relaxed by a learned potential and then loosely by DFT, which in a few left the potential's cell as it was.", "The states at the Fermi level are averaged over about 0.1 eV.", "A label such as Mg1 counts that element's sites, in the structure's order.", "The formation energy is relative to hcp Mg, α-Ga and grey Sn.", "Our list of phases has no other structure of this formula, so none was compared.", "r²SCAN puts grey tin, the reference for Sn, about 0.1 eV per atom too far below white tin, the metal (against the real difference in Mehl et al., arXiv:2010.07168). So a metal's formation energy can be about 0.1 eV too high for each Sn atom, as our fit to measured intermetallics also finds, with a wide scatter. That changes its energy above the hull only where elemental Sn is a competing phase."], "values": {"formation_energy_eV_per_atom": 0.026, "energy_above_hull_meV_per_atom": 116, "cohesive_energy_eV_per_atom": 2.63, "band_gap_eV": 0.0, "states_at_fermi_level_per_eV_per_atom": 0.35, "unenhanced_sommerfeld_coefficient_mJ_per_K2_per_mol_of_atoms": 0.82, "density_g_per_cm3": 5.76, "volume_Å3_per_atom": 18.53, "magnetic_order": "none", "formation_energy_with_spin_orbit_eV_per_atom": 0.027, "band_gap_with_spin_orbit_eV": 0.0, "states_at_fermi_level_with_spin_orbit_per_eV_per_atom": 0.35, "dimensions_of_bonding": 3, "is_polar": false, "nearest_neighbours_Å": {"Ga–Ga": 2.89, "Ga–Sn": 2.89, "Mg–Ga": 2.89}, "neighbours": {"Mg1 and Mg2": "12 Ga at 2.89 to 2.97 Å [cuboctahedron]", "Ga1 and Ga3": "4 Mg at 2.89 Å and 8 Ga at 2.92 to 3.00 Å [cuboctahedron]", "Ga2": "4 Sn at 2.89 Å and 8 Ga at 3.22 Å [cuboctahedron]", "Ga4": "8 Ga (4 at 2.89, 2 at 2.92 and 2 at 2.94 Å) and 4 Mg (2 at 2.94 and 2 at 2.95 Å) [cuboctahedron]", "Ga5": "8 Ga (4 at 2.89, 2 at 3.00 and 2 at 3.22 Å), 2 Mg at 2.97 Å and 2 Sn at 3.22 Å [cuboctahedron]", "Sn": "12 Ga (4 at 2.89 and 8 at 3.22 Å) [cuboctahedron]"}, "lowest_mixture_of_other_formulas": [{"formula": "Mg2Ga5", "space_group": "I4/mmm", "share_of_atoms": 0.656, "formation_energy_eV_per_atom": -0.137, "structure_is_from": "the Materials Project"}, {"formula": "Ga", "share_of_atoms": 0.281}, {"formula": "Sn", "share_of_atoms": 0.062}], "energy_above_that_mixture_meV_per_atom": 116}, "structure": {"cell": {"a": 4.09, "c": 17.73}, "sites": [["Mg", "1a", 0, 0, 0], ["Mg", "2g", 0, 0, 0.2386], ["Ga", "1c", 0.5, 0.5, 0], ["Ga", "1d", 0.5, 0.5, 0.5], ["Ga", "2h", 0.5, 0.5, 0.2361], ["Ga", "4i", 0, 0.5, 0.1188], ["Ga", "4i", 0, 0.5, 0.3599], ["Sn", "1b", 0, 0, 0.5]], "relaxed_in": "r²SCAN", "before_relaxation": {"source": "a calculated one from the Alexandria database", "space_group": "P4/mmm", "cell": {"a": 4.338, "c": 16.407}, "sites": [["Mg", "1a", 0, 0, 0], ["Mg", "2g", 0, 0, 0.2433], ["Ga", "1c", 0.5, 0.5, 0], ["Ga", "1d", 0.5, 0.5, 0.5], ["Ga", "2h", 0.5, 0.5, 0.2429], ["Ga", "4i", 0, 0.5, 0.1224], ["Ga", "4i", 0, 0.5, 0.3663], ["Sn", "1b", 0, 0, 0.5]]}}, "notes_on_the_results": {"notes": ["No moments survive from a start with parallel spins."]}, "run_times": {"relaxation_and_ground_state": ["The learned potential PET-MAD, first guess at the structure, which DFT may not use (16 atoms): 14 s on 4 vCPUs (Intel Xeon).", "r²SCAN single point, 3 runs (16 atoms): from 18 s (32 k-points, spin-polarised) to 37 s (128 k-points, spin-polarised, light settings) on 4 vCPUs, summing to 75 s.", "r²SCAN relaxation, 2 runs (16 atoms): 20 s (288 k-points, 5 steps) and 26 s (243 k-points, 14 steps) on 16 vCPUs (Intel Xeon).", "r²SCAN single point with band energies (16 atoms, 196 k-points, bands at 103 k-points): 12 s on 16 vCPUs (AMD EPYC).", "r²SCAN single point with density of states (16 atoms, 98 k-points, 784-point k-mesh for the density of states): 8 s on 16 vCPUs (AMD EPYC).", "r²SCAN+SOC single point with density of states (16 atoms, 98 k-points, 784-point k-mesh for the density of states): 42 s on 16 vCPUs (Intel Xeon).", "Together these used 35 vCPU-minutes."]}}